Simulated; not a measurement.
{"formula": "Ba2WN3", "space_group": "P-1", "property": "dielectric response", "method": {"name": "r²SCAN perturbation theory, at 0 K", "program": "dft", "known_error": "In our tests against measurements, in r²SCAN, electronic permittivities over 5, in transition metals' compounds, were typically 16% too high (12 crystals), and static ones under 20 in those compounds were 13% off (10, mostly measured at room temperature)."}, "notes": ["In our tests on crystals that have gaps under 1.5 eV and no Pb or Bi, the electronic permittivity was up to 40% off.", "The indices and the reflectance, at normal incidence, hold well below the gap and above the vibrations, and the polarisability is by Clausius and Mossotti's relation. A single permittivity is a mean over directions, and the single index and the reflectance follow from the mean electronic permittivity. The principal indices are listed lowest first, and the birefringence is their spread.", "Tensors have x along a and y in the plane of a and b, and a Born tensor is that of the atom at its site's listed position, with a row for each direction of the field. An element's sites are numbered in the structure's order.", "The listed frequencies are harmonic, at Γ and transverse, with each degenerate set given once. Stability away from Γ wasn't calculated.", "The values leave out spin–orbit coupling."], "caution": "Some of these results are doubtful; see the notes after them.", "structure": {"cell": {"a": 6.198, "b": 6.434, "c": 7.248, "alpha": 72.55, "beta": 68, "gamma": 63.55}, "sites": [["Ba", "2i", 0.0787, 0.192, 0.1799], ["Ba", "2i", 0.3423, 0.57, 0.292], ["W", "2i", 0.3552, 0.0601, 0.6888], ["N", "2i", 0.1132, 0.3509, 0.75], ["N", "2i", 0.3178, 0.915, 0.496], ["N", "2i", 0.4099, 0.8373, 0.9103]], "relaxed_in": "r²SCAN", "starting_structure": "a guess, made by putting other elements into a known structure and scaling its cell"}, "values": {"static_permittivity": 17.8, "electronic_permittivity": 6.51, "ionic_permittivity": 11.3, "refractive_index": 2.55, "principal_refractive_indices": [2.431, 2.533, 2.685], "birefringence": 0.254, "reflectance_below_the_gap": 0.191, "electronic_polarisability_Å3_per_formula_unit": 18.3, "static_permittivity_tensor": [[18.9, -0.1, 0.9], [-0.1, 16.2, 0.4], [0.9, 0.4, 18.5]], "electronic_permittivity_tensor": [[6.44, 0.1, 0.11], [0.1, 6.11, 0.46], [0.11, 0.46, 6.98]], "born_charges_e": [{"site": "Ba1", "mean": 2.85, "tensor": [[3.14, -0.33, -0.19], [0.02, 2.44, 0.39], [0.09, 0.15, 2.97]]}, {"site": "Ba2", "mean": 2.98, "tensor": [[3.07, 0.33, 0.25], [0.12, 3.24, -0.38], [0.13, -0.17, 2.64]]}, {"site": "W", "mean": 0.79, "tensor": [[-0.78, -0.6, 0.07], [-0.9, 2.35, -0.67], [0.36, -0.93, 0.8]]}, {"site": "N1", "mean": -2.61, "tensor": [[-1.68, 0.78, 0.12], [0.78, -4.28, -0.53], [-0.02, -0.59, -1.88]]}, {"site": "N2", "mean": -1.4, "tensor": [[-2.35, -0.38, -0.12], [-0.35, -1.3, 0.29], [-0.18, 0.41, -0.54]]}, {"site": "N3", "mean": -2.61, "tensor": [[-1.39, 0.2, -0.12], [0.33, -2.44, 0.9], [-0.38, 1.13, -4.0]]}], "infrared_active_frequencies_cm-1": [73, 88, 100, 117, 122, 127, 199, 238, 243, 320, 344, 379, 683, 750, 844], "permittivity_that_each_adds": [1.21, 1.55, 1.52, 2.55, 1.82, 0.99, 0.11, 0.04, 0.23, 0.16, 0.24, 0.11, 0.13, 0.47, 0.2], "other_optical_frequencies_cm-1": [67, 75, 84, 101, 112, 116, 125, 140, 162, 185, 265, 292, 364, 384, 519, 663, 745, 876], "highest_polar_longitudinal_frequency_cm-1": 882}, "ground_state": {"method": "r²SCAN", "program": "dft", "energy_above_hull_meV_per_atom": 1, "magnetic_order": "none"}, "notes_on_the_results": {"notes": ["The k-mesh may be coarse for the vibrations. It wasn't refined further, since a small error in their forces would change the static permittivity by under 4%.", "The least direct gap is only 0.82 eV in r²SCAN, whose gaps are usually too narrow, so the electronic permittivity and the figures that grow with it may be too large. In our tests r²SCAN's ε∞ was 7% above measurement in GaAs, but 29% in Cu₂O, whose band edge has d states.", "Of the 11.3 that the ions add to the mean permittivity, 2.55 comes from the vibration at 117 cm⁻¹ (kinetic energy 51% Ba, 38% W and 11% N), 1.82 from that at 122 cm⁻¹ (63% Ba and 28% W) and 1.55 from that at 88 cm⁻¹ (80% Ba and 16% W). The lowest vibration that adds 0.1 or more is at 73 cm⁻¹ (83% Ba and 13% W), and adds 1.21. The polar vibrations' mean frequency, weighted by what each adds and taken over inverse squares, is 108 cm⁻¹.", "The lowest optical vibration's kinetic energy is 85% Ba and 10% W, and the highest one's 97% N.", "The structure's symmetry forbids piezoelectricity.", "The remaining notes are on the crystal's structure and ground state.", "At its size, the gap in r²SCAN is typically 20 to 40% too narrow, by our tests, and can be under half the real one."]}, "run_times": {"this_property": ["r²SCAN DFPT Γ-point phonons, permittivity and Born charges with their ground state (12 atoms, 100 k-points, further k-points of its own for the field's response): 93 s on 16 vCPUs (Intel Xeon)."]}}